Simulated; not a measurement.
{"formula": "LaSn2", "space_group": "Cmmm", "property": "electron–phonon coupling and superconductivity", "method": {"name": "Harmonic phonons and their coupling to the electrons by linear response in PBEsol, with spin–orbit coupling, and then the isotropic Eliashberg equations, with an assumed μ* of 0.13, the conventional value (arXiv:cond-mat/9604124), which we take at the phonons' root mean square energy", "program": "dft", "known_error": "In our tests on 11 heavy superconductors it gave 0.4 to 3.4 times the measured transition temperatures, and typically 0.8 times."}, "notes": ["The mesh of phonons stands for a supercell 14 Å wide. The electrons' smearing of 0.4 eV, with which the phonons were calculated, can hide a weak charge-density wave. For the sums over the Fermi surface, the phonons and their coupling were interpolated onto a much denser mesh.", "Our own script gets the gap at 0 K, which is Δ and not 2Δ, from the isotropic transition by Mitrović's fit, the coherence length from that gap, and the penetration depth from λ and the plasma energy, as means over directions for a crystal without defects.", "It's in PBEsol since we don't run r²SCAN's linear response with spin–orbit coupling."], "caution": "Some of these results are doubtful; see the notes after them.", "structure": {"cell": {"a": 4.518, "b": 16.908, "c": 4.665}, "sites": [["La", "4i", 0, 0.3575, 0], ["Sn", "2a", 0, 0, 0], ["Sn", "2c", 0.5, 0, 0.5], ["Sn", "4j", 0, 0.1919, 0.5]], "relaxed_in": "r²SCAN", "starting_structure": "a calculated one from the Materials Project"}, "values": {"electron_phonon_coupling_lambda": 0.53, "lambda_by_the_element_that_moves": {"La": 0.14, "Sn": 0.39}, "three_lowest_branches_share_of_lambda_percent": 36, "most_strongly_coupled_share_of_the_zone_that_gives_half_of_lambda_percent": 43, "superconducting_temperature_K": 0.84, "superconducting_temperature_at_other_mu_star_K": {"0.10": 1.4, "0.16": 0.46}, "superconducting_temperature_anisotropic_K": 0.9, "superconducting_temperature_by_mcmillans_formula_K": 0.98, "superconducting_temperature_by_allen_and_dynes_formula_K": 1.0, "superconducting_gap_meV": 0.13, "london_penetration_depth_nm": 59, "coherence_length_nm": 610, "sommerfeld_coefficient_with_phonon_enhancement_mJ_per_K2_per_mol_of_formula_units": 6.0, "states_of_both_spins_at_fermi_level_per_eV_per_atom": 0.55, "plasma_energy_eV": 4.1, "root_mean_square_fermi_speed_1e6_m_per_s": 0.57, "coupling_weighted_logarithmic_mean_phonon_energy_meV": 8.6, "coupling_weighted_root_mean_square_phonon_energy_meV": 11, "lambda_times_mean_square_phonon_energy_meV2": 62, "phonon_energy_below_which_half_of_lambda_lies_meV": 8.9, "highest_phonon_energy_meV": 20}, "ground_state": {"method": "r²SCAN", "program": "dft", "energy_above_hull_meV_per_atom": 15, "magnetic_order": "none"}, "notes_on_the_results": {"notes": ["The values aren't for the structure given, but for the one to which it relaxes again in PBEsol without spin–orbit coupling, where its volume is 6.4% smaller, its cell's proportions change by 9% and its atoms move by up to 0.19 Å.", "The density of states is averaged over much less than 0.1 eV, and a mean over that range differs from it.", "The anisotropic transition temperature is from equations that let the gap vary over the Fermi surface, and follow the density of states away from the Fermi level. At a quarter of that temperature, the middle 90% of the states at the Fermi level have gaps of 0.107 to 0.159 meV, a spread of 39% of their mean. With a transition under 1 K, that spread is unsure, and isn't among the values.", "With an eighth of the points on the mesh for the Fermi surface, λ comes out within 1%, and the transition within 0.1 K. The full mesh's density of states is within 3% of the converged one. The phonons' own mesh wasn't refined. The phonons were calculated directly at none of the wavevectors that would double the primitive cell, so an instability there could be missed.", "In PBEsol the crystal relaxed again to a b axis 7% shorter than the ground state's. So a difference from a value for the structure given may be partly the structure's."]}, "run_times": {"this_property": ["PBEsol single point, 2 runs (6 atoms): 5 s (75 k-points) and 10 s (576 k-points) on 4 vCPUs (AMD EPYC).", "PBEsol relaxation, 2 runs (6 atoms, 216 k-points): 13 s (2 steps) and 14 s (7 steps) on 4 vCPUs (AMD EPYC).", "PBEsol+SOC DFPT electron–phonon coupling with its ground state, Boltzmann resistivity and Eliashberg equations (6 atoms, 120 k-points, 15-point q-mesh, 3,240-point fine k- and q-mesh): 43 min on 60 vCPUs (Intel Xeon).", "Together these used 43 vCPU-hours."]}}